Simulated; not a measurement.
{"formula": "Tm4O4(BO3)Cl", "space_group": "P2_1/c", "property": "point defect", "of": {"defect": "Mg on Tm's site", "site": ["Tm", "4e", 0.3178, 0.6147, 0.7778]}, "method": {"name": "r²SCAN supercell at one k-point, searched from several starting structures in PBEsol, relaxed in VASP, given its energies by single points in our DFT code, corrected for its size, and set against HSE06's band edges", "program": "VASP 6.6.1 for the supercells' structures, with our DFT code for their energies, our DFT code for the band edges and the permittivity, and pydefect 0.10.1 for the correction", "known_error": "Twenty-four acceptors' levels were 0.26 eV from measured ones on average, and mostly too deep, and localised holes were up to 0.8 eV too deep; formation energies were 0.5 eV off for Schottky and Frenkel pairs, nearly all in halides, and a like calculation of neutral oxygen vacancies was 0.8 eV off. All those tests but the oxygen vacancies' had VASP's energies for the supercells, and not our DFT code's. The cells weren't relaxed again in our DFT code, which would usually change the energies only slightly. A capture's relaxation and emission peak are more sensitive to that."}, "notes": ["Aligned by the mean electrostatic potential, HSE06's valence-band top lies 0.73 eV below r²SCAN's, and its conduction-band bottom 0.27 eV above r²SCAN's, whose gap is 5.53 eV with the supercell's settings. The 4f electrons of Tm are held in the core, so any band edge, level or trapping that they would bring is left out. Unless it is said below, a deep level stays put while those edges move, so its depth changes by that edge's shift.", "The remaining notes are on the crystal's structure and ground state.", "Tm is calculated as trivalent, with its 4f electrons held in the core, so their moment and levels are left out. Its PAW file is pslibrary's, regenerated with an added f projector that was set by agreement with VASP.", "Tm's empty 4f level may really lie below the conduction band, and narrow the gap.", "The gap in r²SCAN is usually too narrow, unless a real 4f level lies inside it."], "caution": "Some of these results are doubtful; see the notes after them.", "values": {"host_band_gap_eV": 6.53, "stable_charges": [2, 0, -1], "further_charges_may_be_stable": true, "transition_levels": [{"charges": "+2/0", "above_valence_band_eV": null, "below_conduction_band_eV": null}, {"charges": "0/-1", "above_valence_band_eV": 1.5, "below_conduction_band_eV": 5.04, "kind": "hole localised at the defect"}], "formation_energy_with_fermi_level_at_valence_band_top_eV": {"+2": null, "+1": null, "0": 1.95, "-1": 3.45}, "formation_energy_with_fermi_level_in_mid_gap_eV": 0.19, "growth_for_these_energies": {"favours_the_defect": "most", "chemical_potentials_from_elements_at_0_K_eV": {"Mg": -4.58, "Tm": -8.0}, "in_equilibrium_with": ["Cl₂ gas at 1000 K and 1 bar", "solid TmOCl from the Materials Project", "solid MgO from the Materials Project"]}, "unpaired_electrons_outside_4f_shells": {"+2": null, "0": 1, "-1": 0}, "capture_of_a_carrier": {"charge_before": 0, "captures": "electron", "zero_phonon_line_eV": 5.04, "relaxation_energy_eV": 1.58, "mean_phonon_energy_meV": 55, "huang_rhys_factor": 28.7, "classical_barrier_to_nonradiative_capture_eV": 1.89, "emission_peak_if_radiative_eV": 3.46, "emission_width_at_300_K_eV": 0.78}}, "structure": {"cell": {"a": 8.403, "b": 7.875, "c": 11.953, "beta": 118.92}, "sites": [["Tm", "4e", 0.0677, 0.1403, 0.4184], ["Tm", "4e", 0.0722, 0.6169, 0.4067], ["Tm", "4e", 0.295, 0.1239, 0.7768], ["Tm", "4e", 0.3178, 0.6147, 0.7778], ["B", "4e", 0.3701, 0.1317, 0.0859], ["O", "4e", 0.04, 0.1226, 0.5971], ["O", "4e", 0.0765, 0.6205, 0.5928], ["O", "4e", 0.1809, 0.1176, 0.2825], ["O", "4e", 0.1874, 0.6374, 0.2716], ["O", "4e", 0.2705, 0.1091, 0.9559], ["O", "4e", 0.3869, 0.2072, 0.6334], ["O", "4e", 0.4415, 0.5022, 0.6674], ["Cl", "4e", 0.3802, 0.6552, 0.0293]], "relaxed_in": "r²SCAN", "starting_structure": "a calculated one from the Materials Project"}, "ground_state": {"method": "r²SCAN", "program": "our DFT code", "energy_above_hull_meV_per_atom": 2, "magnetic_order_without_4f_moments": "none"}, "notes_on_the_results": {"notes": ["Charges from +3 to −1 were calculated, in a supercell of 104 atoms whose images lie 11.5 Å apart. There, at one mean-value k-point, away from Γ, VASP relaxed 19 defect structures with PBEsol, and then, with r²SCAN, the best at each charge that the defect held. A relaxation stops, often at its first step in the second functional, once it is predicted to gain under 4 meV more in the first or 8 meV in the second, and that gain is counted. One that runs out of steps may have up to 50 meV left. The size correction (after Kumagai and Oba) uses a static permittivity of 9.2 to 12.7 by axis. Of three sites it is on the one that is lowest at a charge of −1, by 0.01 and 0.19 eV in PBEsol. Its other charges were started only there, and on another site its levels may differ. Of the four sites that Tm has, only three were calculated.", "The formation energies and levels are from single points in our DFT code with r²SCAN, at the same k-point, on the structures that VASP relaxed: the perfect cell's and the defect's at charges of +2, +1, 0 and −1, and also as the trapped hole distorts it. The elements' energies are our DFT code's too, as the chemical potentials are. The structures, the spins, the orbitals that decide which states count and the relaxation that follows a capture are VASP's. So are r²SCAN's own gap and band edges above, and the energy by which the perfect crystal traps a carrier, which therefore compares only roughly with the energies here. Our DFT code holds the 4f electrons of Tm in the core too, with an f projector that was set by agreement with VASP.", "The level (+2/0) isn't settled, since if the localised hole comes out too deep, it comes out too near the valence band. At the level (0/−1) the hole is localised on a pair of O that were 2.68 Å apart. Its energy is taken from the orbital that it empties, in the distorted cell with that orbital filled, since r²SCAN would spread it out, and moves with the valence-band top from r²SCAN to HSE06.", "At a charge of −1, it has 5 O at 2.03 to 2.19 Å, where Tm had 5 O at 2.16 to 2.30 Å and 1 Cl at 2.81 Å (of which 1 Cl is now 3.16 Å away). At a charge of +2, with one unpaired electron and 74% of the atoms' spin on two O, it has 4 O at 2.03 to 2.06 Å and 1 Cl at 2.60 Å, where Tm had 5 O at 2.16 to 2.30 Å and 1 Cl at 2.81 Å (of which 1 O is now 2.77 Å away), and lies 0.5 Å off the site, and one O atom has moved 1.4 Å off its site, and two O have formed a bond of 1.36 Å. At a charge of 0 the defect has the localised hole. It is shared by two O, which close from 2.68 to 2.32 Å and hold 41% and 34% of its orbital.", "The competing phases have Tm only as trivalent, so a real phase with another valence could raise the defect's least cost. These energies put the crystal 2 meV per atom above its competing phases of other formulas, which is within the functional's error, so it is taken as level with them, which narrows the chemical potentials' range or fixes them.", "At a charge of 0 the defect can capture an electron from the conduction-band bottom, which frees 5.04 eV. The atoms then move, by 4.1 amu^½ Å in mass-weighted distance, and give 1.58 eV to phonons, so the emission peaks at 3.46 eV. Of that relaxation, 0.33 eV is the correction for the cell's size, mostly for the ions' polarisation beyond it. The motion and its forces are only those within the cell. By the forces that set off that motion, the phonons' mean energy is 55 meV, and so the Huang–Rhys factor is 29. That makes the band 0.69 eV wide at half its height in the cold, and 0.78 eV at 300 K. The two states' parabolas cross 1.9 eV up, which is the classical barrier to capture without light. Any error in HSE06's gap passes into these energies. Stiff modes rule the phonons' mean energy, so the Huang–Rhys factor is a lower bound. The electron is taken from its band's edge, though by this method it first traps itself in this crystal, by perhaps 0.82 eV, which would lower the zero-phonon line by as much. In our tests in GaN, this method's emission peaks were 0.15 to 0.9 eV too low.", "By this method a hole also traps itself in the perfect crystal, by 0.88 eV, so no more than the rest of its depth binds it to the defect.", "Cl₂ and O₂ are taken as no richer than at 1000 K and 1 bar, and all else is at 0 K. With the Fermi level less than 3.08 eV below the conduction-band bottom its energy is below zero, so it would form until it had pushed the Fermi level back.", "Only the nearest neighbours are listed, so longer bonds may be left out. HSE06 often makes so wide a gap too narrow, by a few tenths of an eV or, in the widest, by over 2 eV, so levels may lie further from one edge or both than is given, and one just inside the true gap may be missed. The edges' error also passes into the formation energies of charged states, and of those with a shallow or localised carrier.", "With two or more holes, this defect may have a lower structure than the search found, since two O atoms can then bond, and not every pair was tried. So the values that this is likeliest to change aren't given, and the others are for the structures that were found."]}, "run_times": {"this_property": ["Our DFT code, r²SCAN single point (52 atoms, 18 k-points): 16 s on 16 vCPUs (AMD EPYC).", "Our DFT code, HSE06 single point with band energies (52 atoms, 12 k-points, bands at 1 k-point): 3.5 min on 32 vCPUs (AMD EPYC).", "Our DFT code, r²SCAN single point with band energies (52 atoms, 30 k-points, bands at 4 k-points): 17 s on 16 vCPUs (AMD EPYC).", "Our DFT code, r²SCAN DFPT Γ-point phonons, permittivity and Born charges with their ground state (52 atoms, 18 k-points, 32-point k-mesh for the field's response in a reduced basis): 62 min on 16 vCPUs (AMD EPYC).", "pydefect, finite-size charge corrections, 30 runs: 1 to 4 s each on 4 vCPUs, summing to 75 s.", "Our DFT code, r²SCAN single point, 6 runs (104 atoms, 1 k-point): from 13 s to 79 s (spin-polarised) on 16 vCPUs (Intel Xeon), summing to 4.4 min.", "Our DFT code, r²SCAN single point with band energies (52 atoms, 30 k-points, bands at 12 k-points): 55 s on 16 vCPUs (Intel Xeon).", "Its runs, timed or not, include those on the perfect crystal, and any on an element, but not those behind its hull of competing phases."]}}